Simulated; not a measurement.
{"formula": "PtRuO4", "space_group": "Cmmm", "property": "altermagnetism and spin splitting", "method": {"name": "r²SCAN", "program": "dft", "known_error": "Its classing of a given order agreed with a second analysis for all 137 antiferromagnets in our tests, so it is as sure as the calculated order and structure."}, "notes": ["These values belong to the calculated collinear order, which may well not be the real one, and another order would have others.", "The values leave out spin–orbit coupling.", "The remaining notes are on the crystal's structure and ground state.", "The ground state's two gaps alone don't show whether spin–orbit coupling has inverted the bands.", "Without a U, r²SCAN can turn an insulating oxide or halide with moments into a metal.", "The magnetic orders were compared without spin–orbit coupling, which is strong on Ru, and can change which is lowest.", "r²SCAN can give a metal moments that are too large, or that the real one lacks, and can choose the wrong order."], "values": {"is_altermagnet": false, "largest_spin_moment_within_a_sphere_μB": 0.93}, "structure": {"cell": {"a": 6.423, "b": 6.388, "c": 3.136}, "sites": [["Pt", "2a", 0, 0, 0], ["Ru", "2c", 0.5, 0, 0.5], ["O", "4h", 0.1944, 0, 0.5], ["O", "4i", 0, 0.3114, 0]], "relaxed_in": "r²SCAN", "starting_structure": "a calculated one from the Open Quantum Materials Database"}, "ground_state": {"method": "r²SCAN", "program": "dft", "energy_above_hull_meV_per_atom": 7, "magnetic_order": "antiferromagnetic"}, "notes_on_the_results": {"notes": ["In the calculated order, spins are opposed in all of the Ru–Ru pairs at 3.14 Å and in all at 4.53 Å. The real crystal's pattern can be another.", "It isn't an altermagnet, since a translation takes one spin's atoms to the other's, which makes the two spins' bands the same at every k-point. None of the orders that were searched is one.", "The remaining notes are on the crystal's structure and ground state.", "The crystal lies 7 meV per atom above another structure of this formula, one from Alexandria in space group I4_1md."]}}